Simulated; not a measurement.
{"formula": "NdVO4", "space_group": "I4_1/amd", "property": "refractive index and optical absorption", "method": {"name": "r²SCAN by independent particles, moved to HSE06's gap, without excitons, local fields, phonons or spin–orbit coupling", "program": "our DFT code"}, "notes": ["The 4f electrons of Nd are held in the core, so every transition from or to them is missing, and the real crystal can absorb light below these onsets.", "The onsets share the error of HSE06's gap. In our tests on 35 oxides of early transition metals to which it gave over 4 eV, HSE06's gap was always wider than the measured one, mostly an edge of absorption, by 1.0 eV on average.", "The remaining notes are on the crystal's structure and ground state.", "Nd is calculated as trivalent, with its 4f electrons held in the core, so their moment and levels are left out. Its PAW file is pslibrary's, regenerated with an added f projector that was set by agreement with VASP.", "The gap in r²SCAN is usually too narrow, but the 4f levels that are left out, above all Pr's and Tb's, can really lie inside a wide gap, and make the real one narrower still."], "structure": {"origin_choice": 2, "cell": {"a": 7.362, "c": 6.437}, "sites": [["Nd", "4a", 0, 0.75, 0.125], ["V", "4b", 0, 0.25, 0.375], ["O", "16h", 0, 0.0707, 0.2062]], "relaxed_in": "r²SCAN", "starting_structure": "a measured one from the Crystallography Open Database"}, "values": {"refractive_index_at_long_wavelengths": 2.01, "electronic_permittivity": 4.02, "refractive_index_at_589_nm": 2.06, "refractive_index_at_589_nm_by_polarisation": {"across c": 1.99, "along c": 2.17}, "birefringence_at_long_wavelengths": 0.163, "birefringence_at_589_nm": 0.177, "abbe_number": 29, "onset_of_direct_absorption_at_1_per_μm_eV": 4.82, "onset_above_band_gap_eV": 0.3, "onset_of_direct_absorption_at_10_per_μm_eV": 5.23, "direct_absorption_at_589_nm_per_μm": 0, "efficiency_of_an_ideal_solar_cell_0.5_μm_thick_by_direct_absorption_percent": 0.0}, "measured": ["The measured optical gap is 3.72 eV, at room temperature, by reflectance and optical absorption, on a single crystal, taken here to be of the form with space group I4_1/amd (Panchal et al., arXiv:1201.5248, 2012). The calculation holds the 4f electrons of Nd in the core, and so leaves out their levels, which may set a measured gap.", "A measured optical gap includes the effect of vibrations, which usually narrow it, by as much as 1 eV in the widest gaps. The exciton's binding lowers it too, and only some calculations include that. It can lie above a calculated one where the gap is indirect or forbidden, or where it is read from a Tauc plot, which depends on the kind of transition that is assumed."], "ground_state": {"method": "r²SCAN", "program": "our DFT code", "energy_above_hull_meV_per_atom": 0, "magnetic_order_without_4f_moments": "none"}, "notes_on_the_results": {"notes": ["Every transition is moved up by 1.14 eV, which makes the least direct gap 4.52 eV, as in HSE06. That is also its band gap.", "The transition across r²SCAN's least direct gap, at Γ, is forbidden or nearly so: its Kane energy 2|p|²/m is under 0.01 eV. The first transition at that point whose mean Kane energy is 1 eV or more lies 0.37 eV higher.", "Direct absorption that is under 1 per μm, but can still matter in a thick piece, begins at the least direct gap of 4.52 eV.", "Some polarisation reaches 1 per μm at 4.81 eV, and at 4.89 eV all of them do, a spread of 0.09 eV. By axis, it is first reached at 4.81 eV across c and 4.89 eV along c.", "Up to 12 eV, the mean ε₂, smoothed, has peaks of 5.6 at 5.7 eV, 3.7 at 6.4 eV, 6.4 at 8.1 eV and 5.1 at 10.1 eV.", "The remaining notes are on the crystal's structure and ground state.", "An estimate puts this formula's other structure higher. It rests on a stored DFT result in our DFT code's r²SCAN+rVV10, shifted by a fit to the scale of our DFT code's r²SCAN. Only the shift depends on a structure that a learned potential relaxed."], "on_the_method": {"known_error": "We have no test with 4f electrons held in the core, and in our tests on 54 other crystals with direct gaps over 1.2 eV, it missed the refractive index measured below the gap by 3% on average."}}, "run_times": {"this_property": ["Our DFT code, HSE06 single point with band energies (12 atoms, 3×3×3 k-mesh, bands at 5 k-points): 44 s on 16 vCPUs (AMD EPYC).", "Our DFT code, r²SCAN single point with independent-particle optics, 2 runs (12 atoms, 5×5×5 k-mesh): 11 s (1 k-point for the optics, 40 empty bands) and 71 s (58 empty bands) on 4 vCPUs (AMD EPYC).", "Together these used 17 vCPU-minutes."]}}